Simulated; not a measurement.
{"formula": "Rb(N2)(N3)", "space_group": "Pmmn", "property": "Bader charges", "method": {"name": "r²SCAN+rVV10, with Bader's analysis of the density", "program": "our DFT code", "known_error": "In our tests on over 100 crystals, our DFT code's and VASP's mean charges of an element differed by 0.01 e in the median, and by about 0.3 e at most, in perchlorates, where our DFT code's match a calculation with all the electrons."}, "notes": ["Sites are numbered by element in the order of the structure's list, and are given only where an element's atoms differ by 0.05 e or more.", "A Bader charge is not an oxidation state: in a salt it's usually smaller, and in an alloy it also counts how the atoms share the space.", "Our own script averages the atoms' charges, and gives any maximum of the density on a bond between two like atoms of a non-metal or metalloid to those atoms.", "The remaining notes are on the crystal's structure and ground state.", "r²SCAN makes azides too stable beside N₂. So an azide can seem stable though the real one would release energy by giving off N₂.", "The gap in r²SCAN+rVV10 is typically 20 to 30% too narrow, by our tests."], "structure": {"origin_choice": 2, "cell": {"a": 4.479, "b": 6.219, "c": 7.998}, "sites": [["Rb", "2a", 0.25, 0.25, 0.1922], ["N", "2a", 0.25, 0.25, 0.8139], ["N", "4e", 0.25, 0.0609, 0.8144], ["N", "4e", 0.25, 0.6617, 0.4304]], "relaxed_in": "r²SCAN+rVV10", "starting_structure": "a calculated one from the Alexandria database"}, "values": {"mean_charges_e": {"Rb": 0.89, "N": -0.18}, "charges_of_unlike_sites_e": {"N1": -0.27, "N2": -0.28, "N3": -0.03}, "mean_basin_volumes_Å3": {"Rb": 26.9, "N": 16.2}}, "ground_state": {"method": "r²SCAN+rVV10", "program": "our DFT code", "energy_above_hull_meV_per_atom": 20, "magnetic_order": "none"}, "notes_on_the_results": {"notes": ["The basins leave out 3% of the cell, where the density is under 0.001 electrons per bohr³.", "The remaining notes are on the crystal's structure and ground state.", "The crystal's relaxation began in space group P2_1/m with 12 atoms in the primitive cell, and ended within 0.03 Å of the higher symmetry of space group Pmmn."]}, "run_times": {"this_property": ["Our DFT code, r²SCAN+rVV10 single point with Bader charges (12 atoms, 180 k-points): 6 s on 16 vCPUs (Intel Xeon)."]}}